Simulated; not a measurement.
{"formula": "CuHfZrS4", "space_group": "Imma", "property": "Bader charges", "method": {"name": "r²SCAN, with Bader's analysis of the density", "program": "our DFT code", "known_error": "In our tests on over 100 crystals, our DFT code's and VASP's mean charges of an element differed by 0.01 e in the median, and by about 0.3 e at most, in perchlorates, where our DFT code's match a calculation with all the electrons."}, "notes": ["A Bader charge is not an oxidation state: in a salt it's usually smaller, and in an alloy it also counts how the atoms share the space.", "Our own script averages the atoms' charges, and gives any maximum of the density on a bond between two like atoms of a non-metal or metalloid to those atoms.", "Electrons between the atoms, as in an electride, count as an atom's unless the density has a maximum there.", "The values leave out spin–orbit coupling."], "values": {"mean_charges_e": {"Cu": 0.6, "Hf": 2.14, "Zr": 2.04, "S": -1.19}, "mean_basin_volumes_Å3": {"Cu": 13.9, "Hf": 12.6, "Zr": 12.9, "S": 24.9}}, "structure": {"cell": {"a": 7.29, "b": 7.357, "c": 10.378}, "sites": [["Cu", "4e", 0, 0.25, 0.6276], ["Hf", "4a", 0, 0, 0], ["Zr", "4c", 0.25, 0.25, 0.25], ["S", "8h", 0, 0.0013, 0.2458], ["S", "8i", 0.2449, 0.25, 0.0003]], "relaxed_in": "r²SCAN", "starting_structure": "a calculated one from the Alexandria database"}, "ground_state": {"method": "r²SCAN", "program": "our DFT code", "energy_above_hull_meV_per_atom": 15, "magnetic_order": "none"}, "run_times": {"this_property": ["Our DFT code, r²SCAN single point with Bader charges (14 atoms, 7×7×7 k-mesh): 14 s on 16 vCPUs (AMD EPYC)."]}}